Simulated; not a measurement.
{"formula": "Ba3SiO5", "space_group": "I4/mcm", "property": "point defect", "of": {"defect": "Ba vacancy", "site": ["Ba", "8h", 0.1824, 0.6824, 0]}, "method": {"name": "r²SCAN supercell at one k-point, searched from several starting structures in PBEsol, corrected for its size, and set against HSE06's band edges", "program": "VASP 6.6.1, with our DFT code for the band edges and the permittivity, and pydefect 0.10.1 for the correction", "known_error": "This sort of defect wasn't checked systematically, but donors' levels deeper than 0.1 eV were 0.4 eV from measured ones on average, and anion vacancies' 0.6 eV, and localised holes were up to 0.8 eV too deep; formation energies were 0.5 eV off for Schottky and Frenkel pairs, nearly all in halides, and a like calculation of neutral oxygen vacancies was 0.8 eV off."}, "notes": ["The remaining notes are on the crystal's structure and ground state.", "The gap in r²SCAN is typically 20 to 30% too narrow, by our tests."], "caution": "Some of these results are doubtful; see the notes after them.", "values": {"host_band_gap_eV": 5.01, "stable_charges": [0, -1, -2], "further_charges_may_be_stable": true, "transition_levels": [{"charges": "0/-1", "above_valence_band_eV": null, "below_conduction_band_eV": null}, {"charges": "-1/-2", "above_valence_band_eV": 1.2, "below_conduction_band_eV": 3.82, "kind": "hole localised at the defect"}], "formation_energy_with_fermi_level_at_valence_band_top_eV": {"0": null, "-1": 3.08, "-2": 4.28}, "formation_energy_with_fermi_level_in_mid_gap_eV": -0.74, "growth_for_these_energies": {"favours_the_defect": "most", "chemical_potentials_from_elements_at_0_K_eV": {"Ba": -4.47}, "in_equilibrium_with": ["O₂ gas at 1000 K and 1 bar", "solid Ba₂SiO₄ from the Materials Project"]}, "opposite_growth": {"chemical_potentials_from_elements_at_0_K_eV": {"Ba": -0.17}, "in_equilibrium_with": ["solid BaO from the Materials Project", "solid Ba₃SiO from the Materials Project"], "adds_to_formation_energy_eV": 4.3}, "unpaired_electrons": {"-1": 1, "-2": 0}, "capture_of_a_carrier": {"charge_before": -1, "captures": "electron", "zero_phonon_line_eV": 3.82, "relaxation_energy_eV": 0.87, "mean_phonon_energy_meV": 41, "huang_rhys_factor": 21.4, "classical_barrier_to_nonradiative_capture_eV": 2.49, "emission_peak_if_radiative_eV": 2.95, "emission_width_at_300_K_eV": 0.55}}, "structure": {"cell": {"a": 7.299, "c": 11.273}, "sites": [["Ba", "4a", 0, 0, 0.25], ["Ba", "8h", 0.1824, 0.6824, 0], ["Si", "4b", 0, 0.5, 0.25], ["O", "4c", 0, 0, 0], ["O", "16l", 0.1272, 0.6272, 0.3373]], "relaxed_in": "r²SCAN", "starting_structure": "a measured one from the Crystallography Open Database"}, "ground_state": {"method": "r²SCAN", "program": "our DFT code", "energy_above_hull_meV_per_atom": 0, "magnetic_order": "none"}, "notes_on_the_results": {"notes": ["Charges from +2 to −2 were calculated, in a supercell of 72 atoms whose images lie 10.3 Å apart. There, at one mean-value k-point, away from Γ, VASP relaxed 25 defect structures with PBEsol, and then, with r²SCAN, the best at each charge that the defect held. A relaxation stops, often at its first step in the second functional, once it is predicted to gain under 4 meV more in the first or 8 meV in the second, and that gain is counted. One that runs out of steps may have up to 50 meV left. The size correction (after Kumagai and Oba) uses a static permittivity of 20 to 28 by axis. Of two sites it is on the one that is lowest at a charge of −2, by 0.01 eV in PBEsol. Its other charges were started only there, and on another site its levels may differ.", "Aligned by the mean electrostatic potential, HSE06's valence-band top lies 0.76 eV below r²SCAN's, and its conduction-band bottom 0.37 eV above r²SCAN's, whose gap is 3.89 eV with the supercell's settings. Unless it is said below, a deep level stays put while those edges move, so its depth changes by that edge's shift.", "The level (0/−1) isn't given: a further hole may well be held like the one before it, but this method can't show how deeply. At the level (−1/−2) the hole is localised on a pair of O that were 4.97 Å apart. Its energy is taken from the orbital that it empties, in the distorted cell with that orbital filled, since r²SCAN would spread it out, and moves with the valence-band top from r²SCAN to HSE06. It isn't known whether the defect can turn positive.", "At a charge of −2, its 8 nearest O (at first 2.67 to 2.94 Å away) move about 0.15 Å outwards. At a charge of −1 the defect has the localised hole. It is shared by two O, which close from 4.97 to 4.77 Å and hold 43% and 41% of its orbital.", "At a charge of −1 the defect can capture an electron from the conduction-band bottom, which frees 3.82 eV. The atoms then move, by 3.3 amu^½ Å in mass-weighted distance, and give 0.87 eV to phonons, so the emission peaks at 2.95 eV. Of that relaxation, 0.41 eV is the correction for the cell's size, mostly for the ions' polarisation beyond it. The motion and its forces are only those within the cell. By the forces that set off that motion, the phonons' mean energy is 41 meV, and so the Huang–Rhys factor is 21. That makes the band 0.44 eV wide at half its height in the cold, and 0.55 eV at 300 K. The two states' parabolas cross 2.5 eV up, which is the classical barrier to capture without light. Any error in HSE06's gap passes into these energies. Stiff modes rule the phonons' mean energy, so the Huang–Rhys factor is a lower bound. The electron is taken from its band's edge, though by this method it first traps itself in this crystal, by perhaps 0.28 eV, which would lower the zero-phonon line by as much. In our tests in GaN, this method's emission peaks were 0.15 to 0.9 eV too low.", "At a charge of +2 at least one starting structure didn't settle, or rearranged the whole cell, and is left out. At a charge of 0 or above, the vacancy's holes can bond the anions around it in many ways. So further starting structures brought those anions together, or moved one towards the empty site. The most promising new structures, if any, were also relaxed in r²SCAN, and count where it finds them clearly lower. A still lower one isn't ruled out.", "These further numbers aren't settled. By r²SCAN's own states, at 0, −1 and −2, without the trapped one, (0/−1) lies 0.56 eV inside the valence band.", "By this method a hole also traps itself in the perfect crystal, by 0.50 eV, so no more than the rest of its depth binds it to the defect.", "These numbers aren't settled, and are only for information. With the Fermi level at the valence-band top, the formation energy came out at 3.04 eV or less at a charge of 0. A bound isn't a run's energy, but that of the next charge with a weakly bound carrier added.", "O₂ is taken as no richer than at 1000 K and 1 bar, and all else is at 0 K. With the Fermi level less than 2.88 eV below the conduction-band bottom its energy is below zero, so it would form until it had pushed the Fermi level back.", "HSE06 often makes so wide a gap too narrow, by a few tenths of an eV or, in the widest, by over 2 eV, so levels may lie further from one edge or both than is given, and one just inside the true gap may be missed. The edges' error also passes into the formation energies of charged states, and of those with a shallow or localised carrier."]}, "run_times": {"this_property": ["Our DFT code, r²SCAN single point (18 atoms, 32 k-points): 8 s on 4 vCPUs (AMD EPYC).", "Our DFT code, HSE06 single point with band energies (18 atoms, 16 k-points, bands at 1 k-point): 31 s on 16 vCPUs (AMD EPYC).", "Our DFT code, r²SCAN single point with band energies (18 atoms, 75 k-points, bands at 4 k-points): 6 s on 4 vCPUs (AMD EPYC).", "Our DFT code, r²SCAN DFPT Γ-point phonons, permittivity and Born charges with their ground state (18 atoms, 32 k-points, further k-points of its own for the field's response): 26 s on 16 vCPUs (AMD EPYC).", "pydefect, finite-size charge corrections, 21 runs: 2 to 6 s each on 4 vCPUs, summing to 60 s.", "Its runs, timed or not, include those on the perfect crystal, and any on an element, but not those behind its hull of competing phases."]}}